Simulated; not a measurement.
{"formula": "Ti5Pt3O", "space_group": "P6_3/mcm", "property": "relaxed structure and formation energy", "method": {"name": "r²SCAN", "program": "dft", "known_error": "On alloys and other crystals with few anions or none in our tests, it missed measured formation enthalpies by 0.05 eV per atom and volumes by 1.5% on average. Its competing phases and elements may have used any of our builds. Put on one zero, their energies agreed within 0.13 meV per atom in nine of ten, but about one magnetic run in fifty ended in another state."}, "notes": ["A learned potential took the relaxation's first steps, and DFT finished it. No distortion of lower symmetry was looked for, except any that an order of spins or orbitals brings, so the crystal may be unstable against one.", "The values with spin–orbit coupling rest on a further run, with no atom moved. All the others leave it out.", "The hull is built from a list of measured and predicted phases of these elements, in the same method. Most of those were relaxed by a learned potential and then loosely by DFT, which in a few left the potential's cell as it was.", "In our tests the cohesive energies of 22 transition metals missed by 0.4 eV per atom on average, and a compound carries its elements' errors in proportion.", "The states at the Fermi level are averaged over about 0.1 eV.", "A label such as Ti1 counts that element's sites, in the structure's order.", "The formation energy is relative to ω-Ti (lower in r²SCAN than its usual form), fcc Pt and O₂ molecules.", "Our list of phases has no other structure of this formula, so none was compared."], "caution": "Some of these results are doubtful; see the notes after them.", "structure": {"cell": {"a": 7.748, "c": 4.986}, "sites": [["Ti", "4d", "1/3", "2/3", 0], ["Ti", "6g", 0.2322, 0, 0.25], ["Pt", "6g", 0.596, 0, 0.25], ["O", "2b", 0, 0, 0]], "relaxed_in": "r²SCAN", "before_relaxation": {"source": "a guess, made by putting other elements into another crystal's structure, and relaxing or resizing it with learned potentials", "space_group": "P6_3/mcm", "cell": {"a": 7.769, "c": 4.961}, "sites": [["Ti", "4d", "1/3", "2/3", 0], ["Ti", "6g", 0.2303, 0, 0.25], ["Pt", "6g", 0.597, 0, 0.25], ["O", "2b", 0, 0, 0]]}}, "values": {"formation_energy_eV_per_atom": -1.38, "energy_above_hull_meV_per_atom": 0, "cohesive_energy_eV_per_atom": 6.19, "band_gap_eV": 0.0, "states_at_fermi_level_per_eV_per_atom": 0.84, "unenhanced_sommerfeld_coefficient_mJ_per_K2_per_mol_of_atoms": 1.98, "density_g_per_cm3": 10.77, "volume_Å3_per_atom": 14.4, "magnetic_order": "none", "list_of_orders": [{"order": "parallel spins", "energy_meV_per_magnetic_atom": -3.4}, {"order": "no moments", "energy_meV_per_magnetic_atom": 0}], "formation_energy_with_spin_orbit_eV_per_atom": -1.386, "band_gap_with_spin_orbit_eV": 0.0, "states_at_fermi_level_with_spin_orbit_per_eV_per_atom": 0.78, "dimensions_of_bonding": 3, "is_polar": false, "nearest_neighbours_Å": {"Ti–O": 2.19, "Ti–Ti": 2.49, "Ti–Pt": 2.67}, "neighbours": {"Ti1": "8 Ti (2 at 2.49 and 6 at 3.30 Å) and 6 Pt at 2.67 Å", "Ti2": "2 O at 2.19 Å (69° apart), 5 Pt (2 at 2.72, 1 at 2.82 and 2 at 2.83 Å) and 10 Ti (4 at 3.07, 2 at 3.12 and 4 at 3.30 Å)", "Pt": "9 Ti at 2.67 to 2.83 Å and 2 Pt at 2.90 Å", "O": "6 Ti at 2.19 Å [OTi₆ octahedron]"}, "lowest_mixture_of_other_formulas": [{"formula": "Ti4Pt2O", "space_group": "Fd-3m", "share_of_atoms": 0.778, "formation_energy_eV_per_atom": -1.473, "structure_is_by_analogy": true}, {"formula": "TiPt", "space_group": "P2_1/m", "share_of_atoms": 0.222, "formation_energy_eV_per_atom": -1.005, "structure_is_by_analogy": true}], "energy_above_that_mixture_meV_per_atom": -10}, "notes_on_the_results": {"notes": ["The relaxed crystal is itself among the listed phases, one built by analogy with a form of Ti₅Ga₃O.", "This is the lowest state found from seven collinear starts. The list's distances and energies, per magnetic atom, are from rougher runs with fewer k-points, on the structure relaxed from parallel spins. With the two compared states relaxed and with the full k-points, the lowest of them loses its moments. The atoms that count as magnetic here are 2/5 of the Ti."]}, "run_times": {"relaxation_and_ground_state": ["The learned potential PET-MAD, first guess at the structure, which DFT may not use (18 atoms): 11 s on 4 vCPUs (AMD EPYC).", "r²SCAN single point, 9 runs (18 atoms): from 14 s (175 k-points, light settings) to 87 s (175 k-points, spin-polarised, light settings) on 4 vCPUs (Intel Xeon), summing to 8.1 min.", "r²SCAN single point, 11 runs (18 atoms): from 9 s (175 k-points, spin-polarised, light settings) to 35 s (490 k-points, spin-polarised) on 16 vCPUs, summing to 3.7 min.", "r²SCAN relaxation, 3 runs (18 atoms, 5 steps): from 25 s (490 k-points) to 61 s (200 k-points, spin-polarised) on 16 vCPUs, summing to 2.0 min.", "r²SCAN single point with band energies (18 atoms, 200 k-points, bands at 104 k-points): 26 s on 16 vCPUs (Intel Xeon).", "r²SCAN single point with density of states (18 atoms, 96 k-points, 768-point k-mesh for the density of states): 11 s on 16 vCPUs (Intel Xeon).", "r²SCAN+SOC single point with density of states (18 atoms, 96 k-points, 768-point k-mesh for the density of states): 2.1 min on 16 vCPUs (Intel Xeon).", "Together these used 2.8 vCPU-hours."]}}